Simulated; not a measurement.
{"formula": "Na3Am2(BO3)3", "space_group": "Amm2", "property": "refractive index and optical absorption", "method": {"name": "r²SCAN by independent particles, moved to HSE06's gap, without excitons, local fields, phonons or spin–orbit coupling", "program": "dft", "known_error": "We have no test on magnets, and in our tests on 54 other crystals with direct gaps over 1.2 eV, it missed the refractive index measured below the gap by 3% on average."}, "notes": ["Spin–orbit coupling, which is left out, splits a partly filled f shell, and may change the gap and this spectrum markedly.", "The onsets share the error of HSE06's gap. We have no test on such magnets, and in our tests on four magnetic dioxides of actinides HSE06 missed the measured gap by 0.3 eV on average.", "Coordinates of k are in the reciprocal axes of the conventional cell.", "The remaining notes are on the crystal's structure and ground state.", "Nearly all the compounds of Am from which the hull is built are copies of like elements' compounds, so a missing competing phase is likelier than usual.", "A partly filled 5f shell has several states in r²SCAN, and a calculation can end in one that is up to 0.1 eV per atom above the lowest, with another gap and another ranking of the magnetic orders. In our tests against measurement, r²SCAN bound trivalent americium too weakly, by about 0.8 eV for each Am atom, and tetravalent by 0.4. So it can make americium divalent where it really isn't.", "The ground state's moments on americium are the spins alone, without the orbital moments that spin–orbit coupling brings. In trivalent americium, the usual kind, the orbital moment cancels the spin, so americium may really have no moment.", "r²SCAN puts the filled 5f levels of americium too high and the empty ones too low, so the real gap may be much wider than r²SCAN's, as it was by 1.5 to 2 eV in our tests of three dioxides.", "The ground state's two gaps alone don't show whether spin–orbit coupling has inverted the bands.", "With spin–orbit coupling a gap in r²SCAN is usually too narrow, unless the bands are inverted, so it needn't be nearer the real one than the gap without.", "r²SCAN can choose the wrong magnetic order, or give one to a crystal that really has none."], "caution": "Some of these results are doubtful; see the notes after them.", "values": {"refractive_index_at_long_wavelengths": 1.72, "electronic_permittivity": 2.96, "refractive_index_at_589_nm": 1.74, "refractive_index_at_589_nm_by_polarisation": {"along a": 1.75, "along b": 1.74, "along c": 1.73}, "birefringence_at_long_wavelengths": 0.015, "birefringence_at_589_nm": 0.023, "abbe_number": 44, "onset_of_direct_absorption_at_1_per_μm_eV": 3.39, "onset_above_band_gap_eV": 0.26, "onset_of_direct_absorption_at_10_per_μm_eV": 5.69, "direct_absorption_at_589_nm_per_μm": 0, "efficiency_of_an_ideal_solar_cell_0.5_μm_thick_by_direct_absorption_percent": 1.7}, "structure": {"cell": {"a": 5.081, "b": 11.242, "c": 7.08}, "sites": [["Na", "2a", 0, 0, 0], ["Na", "2a", 0, 0, 0.4215], ["Na", "2b", 0.5, 0, 0.6747], ["Am", "4e", 0.5, 0.2147, 0.3065], ["B", "2b", 0.5, 0, 0.0855], ["B", "4d", 0, 0.2186, 0.6288], ["O", "2b", 0.5, 0, 0.2811], ["O", "4d", 0, 0.1708, 0.2107], ["O", "4e", 0.5, 0.1052, 0.9887], ["O", "8f", 0.2361, 0.1614, 0.595]], "relaxed_in": "r²SCAN", "starting_structure": "a guess, made by putting other elements into another crystal's structure, with its cell estimated from like compounds, by learned potentials and a fit to DFT's volumes"}, "ground_state": {"method": "r²SCAN", "program": "dft", "energy_above_hull_meV_per_atom": 14, "magnetic_order": "antiferromagnetic"}, "notes_on_the_results": {"notes": ["Every transition is moved up by 2.70 eV, which makes the least direct gap 3.13 eV, as in HSE06. That is also its band gap.", "The transition across r²SCAN's least direct gap, at the zone-boundary point k = (0.5, 0.5, 0.5), is forbidden or nearly so: its Kane energy 2|p|²/m is under 0.01 eV. No transition at that point up to 3.0 eV higher has a mean Kane energy of 1 eV.", "Some polarisation reaches 1 per μm at 3.28 eV, and at 3.49 eV all of them do, a spread of 0.22 eV. By axis, it is first reached at 3.28 eV along a, 3.48 eV along b and 3.49 eV along c. In between, the strongest absorption falls back to 0.86 per μm, at 3.35 eV.", "Up to 10 eV, the mean ε₂, smoothed by 0.1 eV, has peaks of 0.27 at 3.6 eV, 0.71 at 5.8 eV, 0.70 at 6.4 eV and 0.80 at 7.1 eV.", "Sunlight (AM1.5G) offers 1.2 mA/cm² above the band gap of 3.13 eV, of which a film 500 nm thick on a mirror, with no reflection at its front, absorbs 0.7. With only the radiative loss of a perfect absorber with that gap, a film's efficiency would be 1.7%. That is as uncertain as the absorption near the edge.", "The shift exceeds the gap that it corrects, so the strength of the absorption near the edge is uncertain. Where that absorption is strong, the index is uncertain too, even at long wavelengths. In a magnet one shift for all transitions is crude, and those within an ion's own shell, which colour many such crystals, are missing. With Am, spin–orbit coupling could lower the edge by anything from almost nothing to about 1.2 eV, and no value from this spectrum is corrected for that. If p, d or f levels of Am form a band edge, spin–orbit coupling mixes them, which can brighten a weak or forbidden transition, though not one that parity forbids, and can shrink the spread between polarisations. r²SCAN misplaces the f levels of Am, so the transitions from or to them are unreliable."]}, "run_times": {"this_property": ["HSE06 single point with band energies, 2 runs (17 atoms, 36 k-points, spin-polarised): 4.2 min (bands at 5 k-points) and 15 min (bands at 7 k-points) on 16 vCPUs (Intel Xeon).", "PBEsol+U single point, 2 runs (17 atoms, 3×3×3 k-mesh, spin-polarised): 47 to 48 s each on 4 vCPUs (Intel Xeon).", "PBEsol+U search for the lowest filling of the orbitals (17 atoms, 3×3×3 k-mesh, spin-polarised, light settings): 3.4 min on 4 vCPUs (Intel Xeon).", "r²SCAN single point with independent-particle optics, 2 runs (17 atoms, 192 k-points, spin-polarised): 99 s (1 k-point for the optics, 44 empty bands) and 4.6 min (71 empty bands, k·p interpolation between the k-points) on 16 vCPUs.", "Together these used 7.1 vCPU-hours."]}}